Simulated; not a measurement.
{"formula": "Ag7Zn5In", "space_group": "Imm2", "property": "Bader charges", "method": {"name": "r²SCAN, with Bader's analysis of the density", "program": "our DFT code", "known_error": "In our tests on over 100 crystals, our DFT code's and VASP's mean charges of an element differed by 0.01 e in the median, and by about 0.3 e at most, in perchlorates, where our DFT code's match a calculation with all the electrons."}, "notes": ["Sites are numbered by element in the order of the structure's list, and are given only where an element's atoms differ by 0.05 e or more.", "A Bader charge is not an oxidation state: in a salt it's usually smaller, and in an alloy it also counts how the atoms share the space.", "Our own script averages the atoms' charges, and gives any maximum of the density on a bond between two like atoms of a non-metal or metalloid to those atoms.", "Electrons between the atoms, as in an electride, count as an atom's unless the density has a maximum there."], "structure": {"cell": {"a": 5.169, "b": 9.063, "c": 9.317}, "sites": [["Ag", "2a", 0, 0, 0], ["Ag", "2a", 0, 0, 0.2975], ["Ag", "2b", 0, 0.5, 0.3753], ["Ag", "4d", 0, 0.3034, 0.1431], ["Ag", "4d", 0, 0.3437, 0.648], ["Zn", "2b", 0, 0.5, 0.9123], ["Zn", "8e", 0.2493, 0.2461, 0.3965], ["In", "2a", 0, 0, 0.6433]], "relaxed_in": "r²SCAN", "starting_structure": "a calculated one from the Alexandria database"}, "values": {"mean_charges_e": {"Ag": -0.18, "Zn": 0.18, "In": 0.37}, "charges_of_unlike_sites_e": {"Ag1": -0.11, "Ag2": -0.21, "Ag3": -0.21, "Ag4": -0.22, "Ag5": -0.14, "Zn1": 0.13, "Zn2": 0.19}, "mean_basin_volumes_Å3": {"Ag": 18.3, "Zn": 13.6, "In": 22.3}}, "ground_state": {"method": "r²SCAN", "program": "our DFT code", "energy_above_hull_meV_per_atom": 41, "magnetic_order": "none"}, "run_times": {"this_property": ["Our DFT code, r²SCAN single point with Bader charges (13 atoms, 500 k-points): 22 s on 16 vCPUs (AMD EPYC)."]}}